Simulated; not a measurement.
{"formula": "Co2FeSi", "space_group": "Fm-3m", "property": "relaxed structure and ground state", "method": {"name": "r²SCAN0", "program": "dft", "in_general": "The crystal is relaxed with density functional theory in a plane-wave PAW code, using r²SCAN0, a hybrid of r²SCAN with a quarter of exact exchange, with spin. DFT starts from a learned potential's guess (PET-MAD or PET-OMat) where that lies near the starting structure, and from the starting structure too where the guess goes far. A few collinear magnetic orders are tried wherever a moment survives, and the relaxation keeps the starting symmetry unless such an order lowers it. All this is at 0 K, for perfectly ordered crystals, without zero-point energy, spin–orbit coupling, a Hubbard U or long-range dispersion forces. Here r²SCAN relaxes each crystal first and searches its magnetic orders. r²SCAN0 then relaxes it again on a coarser k-mesh, and its energy is corrected to the usual mesh by the change that r²SCAN shows between the two. In HSE06, where we tested it, that leaves an error of about 2 meV per atom in an insulator, and up to 20 in a metal. Where both functionals give a crystal no moments and a gap of over 0.15 eV, and r²SCAN shows that the coarser mesh displaces its structure, that is corrected in the same way.", "caveats": ["In a magnetic alloy or element, r²SCAN0 has several states of the d orbitals, and one of lower symmetry may lie below this one. In our tests in HSE06 one did in four of eight such metals, by 0.04 to 0.21 eV per atom. Opposed spins can themselves lower the symmetry and reach such a state, so the difference between the two orders may be off by as much.", "The hcp Co that was compared keeps the crystal's symmetry. In our tests in HSE06, a state of its d orbitals with lower symmetry lay up to 0.11 eV per atom below that, though still above fcc Co."]}, "notes": ["In a magnetic alloy or element, r²SCAN0 has several states of the d orbitals, and one of lower symmetry may lie below this one. In our tests in HSE06 one did in four of eight such metals, by 0.04 to 0.21 eV per atom. Opposed spins can themselves lower the symmetry and reach such a state, so the difference between the two orders may be off by as much.", "r²SCAN0 began from r²SCAN's result, and ran on a coarser k-mesh. Its energy is corrected to the usual mesh by the change that r²SCAN shows between the two, which in a metal leaves it uncertain by 5 to 20 meV per atom.", "The hcp Co that was compared keeps the crystal's symmetry. In our tests in HSE06, a state of its d orbitals with lower symmetry lay up to 0.11 eV per atom below that, though still above fcc Co."], "values": {"volume_Å3_per_atom": 10.94, "density_g_per_cm3": 7.65, "formation_energy_eV_per_atom": -0.502, "band_gap_eV": 0.0, "magnetic_order": "ferromagnetic", "net_spin_moment_μB_per_formula_unit": 6.0, "largest_atomic_spin_moment_μB": 3.38}, "structure": {"cell": {"a": 5.594}, "sites": [["Co", "8c", 0.25, 0.25, 0.25], ["Fe", "4a", 0, 0, 0], ["Si", "4b", 0.5, 0.5, 0.5]], "relaxed_in": "r²SCAN0", "starting_structure": "a calculated one from the Materials Project", "before_relaxation": {"space_group": "Fm-3m", "cell": {"a": 5.599}, "sites": [["Co", "8c", 0.25, 0.25, 0.25], ["Fe", "4a", 0, 0, 0], ["Si", "4b", 0.5, 0.5, 0.5]]}}, "notes_on_the_results": {"notes": ["Relaxed Co₂FeSi: space group Fm-3m, 4 atoms in the primitive cell, 10.94 Å³ per atom, 7.65 g/cm³", "Neighbours: Co has 4 Si at 2.42 Å, 4 Fe at 2.42 Å and 6 Co at 2.80 Å. Fe has 8 Co at 2.42 Å and 6 Si at 2.80 Å. Si has 8 Co at 2.42 Å and 6 Fe at 2.80 Å. The shortest Fe–Fe distance is 3.96 Å and Si–Si 3.96 Å.", "Formation energy: −0.502 eV per atom, from hcp Co (space group P6_3/mmc, antiferromagnetic in the lowest state that our search found in r²SCAN0, unlike the real metal), ferromagnetic bcc Fe (space group Im-3m) and Si (space group Fd-3m).", "Magnetism: ferromagnetic, with a net moment of 6.00 μB per formula unit (μ₀M = 1.597 T). The moments within atomic spheres, whose radii are about 0.4 of each atom's shortest bond and so grow with it, are Co 1.62, Fe 3.38, Si −0.07 μB. r²SCAN searched the magnetic orders from nine collinear starts, and its best with opposed spins was then relaxed in r²SCAN0 too. In r²SCAN0 that lies 220 meV per Co or Fe atom above parallel spins, give or take 27 on these k-meshes. In r²SCAN itself, the best order with opposed spins lies 184 meV per Co or Fe atom above parallel spins.", "r²SCAN had relaxed the crystal to 10.98 Å³ per atom.", "Band gap (r²SCAN0): none, so it is a metal."]}, "run_times": {"this_calculation": ["r²SCAN single point, 13 runs: from 3 s (4 atoms, 6×6×6 k-mesh, spin-polarised) to 34 s (8 atoms, 256 k-points, spin-polarised) on 4 vCPUs, summing to 2.6 min.", "r²SCAN single point (8 atoms, 1,323 k-points, spin-polarised): 12 s on 16 vCPUs (Intel Xeon).", "r²SCAN relaxation, 5 runs (spin-polarised): from 5 s (4 atoms, 1,024 k-points, 5 steps) to 71 s (16 atoms, 210 k-points, 6 steps) on 4 vCPUs, summing to 2.0 min.", "r²SCAN single point, 3 runs (spin-polarised, light settings): from 20 s (4 atoms, 9×9×9 k-mesh) to 2.6 min (8 atoms, 512 k-points) on 4 vCPUs, summing to 3.3 min.", "r²SCAN0 single point, 6 runs (spin-polarised): from 34 s (4 atoms, 8×8×8 k-mesh) to 6.5 min (8 atoms, 256 k-points) on 16 vCPUs, summing to 14 min.", "r²SCAN0 relaxation, 2 runs (spin-polarised): 2.0 min (4 atoms, 8×8×8 k-mesh, 4 steps) and 12 min (8 atoms, 256 k-points, 5 steps) on 16 vCPUs.", "Together these used 7.9 vCPU-hours."]}}